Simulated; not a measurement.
{"formula": "K2Ni3Se4", "space_group": "Fddd", "property": "electric field gradients and quadrupole couplings", "method": {"name": "r²SCAN", "program": "our DFT code", "known_error": "In our tests on 74 crystals, 83 quadrupole couplings of various elements lay typically 10% from the measured ones, and within 25% four times in five, though small ones can be far off."}, "notes": ["The gradients are for atoms at rest. Vzz is the tensor's principal value of largest size. A coupling is the size of eQVzz/h, for the isotope's tabulated quadrupole moment Q (Stone, IAEA, INDC(NDS)-0833, 2021). A site's number counts its element's sites in the structure's order."], "caution": "Some of these results are doubtful; see the notes after them.", "structure": {"origin_choice": 2, "cell": {"a": 6.006, "b": 10.458, "c": 26.767}, "sites": [["K", "16g", 0.125, 0.125, 0.5497], ["Ni", "8a", 0.125, 0.125, 0.125], ["Ni", "16g", 0.125, 0.125, 0.3743], ["Se", "32h", 0.1204, 0.2917, 0.0675]], "relaxed_in": "r²SCAN", "starting_structure": "a calculated one from the Materials Project"}, "values": {"sites": {"K": {"Vzz_1e21_V_per_m2": -0.94, "asymmetry": 0.97, "isotope": "39K", "quadrupole_coupling_size_MHz": 1.37, "highest_NQR_line_MHz": 0.785}, "Ni1": {"Vzz_1e21_V_per_m2": -12.1, "asymmetry": 0.42, "isotope": "61Ni", "quadrupole_coupling_size_MHz": 47.3, "highest_NQR_line_MHz": 24.3}, "Ni2": {"Vzz_1e21_V_per_m2": -11.3, "asymmetry": 0.48, "isotope": "61Ni", "quadrupole_coupling_size_MHz": 44.3, "highest_NQR_line_MHz": 23.0}, "Se": {"Vzz_1e21_V_per_m2": -3.15, "asymmetry": 0.81}}}, "ground_state": {"method": "r²SCAN", "program": "our DFT code", "energy_above_hull_meV_per_atom": 0, "magnetic_order": "none"}, "notes_on_the_results": {"notes": ["The gradient at Ni1 and Ni2 is less sure than the known error says. In our repeats of gradients over 0.3 × 10²¹ V/m² that passed our other checks, our DFT code's and VASP's sizes differed by over a quarter at 17 of 48 sites of Ni and 12 of 44 of Ir, against 4% of all others.", "Where the asymmetry is near 1, Vzz's sign and axis say little.", "The remaining notes are on the crystal's structure and ground state.", "At its size, the gap in r²SCAN is typically 20 to 40% too narrow, by our tests, and can be under half the real one."]}, "run_times": {"this_property": ["Our DFT code, r²SCAN single point with electric field gradients (18 atoms, 96 k-points): 47 s on 4 vCPUs (AMD EPYC)."]}}